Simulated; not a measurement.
{"formula": "Rb3Pb2CeS6", "space_group": "C2/m", "property": "electric field gradients and quadrupole couplings", "method": {"name": "r²SCAN+rVV10", "program": "dft", "known_error": "In our tests on 74 crystals, 83 quadrupole couplings of various elements lay typically 10% from the measured ones, and within 25% four times in five, though small ones can be far off."}, "notes": ["The gradients are for atoms at rest. Vzz is the tensor's principal value of largest size. A coupling is the size of eQVzz/h, for the isotope's tabulated quadrupole moment Q (Stone, IAEA, INDC(NDS)-0833, 2021). A site's number counts its element's sites in the structure's order.", "Spin–orbit coupling is left out, which can move the gradients at and beside Pb and Ce. In our tests it moved some heavy elements' by next to nothing, and Bi's in Bi₂Se₃ by over half.", "We haven't compared a gradient at Pb with measurement, so the known error doesn't cover it.", "The remaining notes are on the crystal's structure and ground state.", "r²SCAN leaves the 4f electron of trivalent Ce at the Fermi level, which can make an insulator a metal. A partly filled 4f shell has several states in r²SCAN, and a calculation can end in one that is up to 0.1 eV per atom above the lowest."], "caution": "Some of these results are doubtful; see the notes after them.", "structure": {"cell": {"a": 7.253, "b": 12.551, "c": 7.959, "beta": 107.59}, "sites": [["Rb", "2a", 0, 0, 0], ["Rb", "4g", 0, 0.3265, 0], ["Pb", "4h", 0, 0.1658, 0.5], ["Ce", "2d", 0, 0.5, 0.5], ["S", "4i", 0.2518, 0, 0.7024], ["S", "8j", 0.2245, 0.3418, 0.6996]], "relaxed_in": "r²SCAN+rVV10", "starting_structure": "a calculated one from the Alexandria database"}, "values": {"sites": {"Rb1": {"Vzz_1e21_V_per_m2": -6.02, "asymmetry": 0.17, "Vzz_axis": "at 40° to its shortest bond (to S)", "isotope": "87Rb", "quadrupole_coupling_size_MHz": 19.4, "highest_NQR_line_MHz": 9.76}, "Rb2": {"Vzz_1e21_V_per_m2": -5.66, "asymmetry": 0.12, "Vzz_axis": "at 41° to its shortest bond (to S)", "isotope": "87Rb", "quadrupole_coupling_size_MHz": 18.3, "highest_NQR_line_MHz": 9.16}, "Pb": {"Vzz_1e21_V_per_m2": 1.61, "asymmetry": 0.51}, "Ce": {"Vzz_1e21_V_per_m2": null}, "S1": {"Vzz_1e21_V_per_m2": -5.02, "asymmetry": 0.28, "isotope": "33S", "quadrupole_coupling_size_MHz": 8.42, "highest_NQR_line_MHz": 4.27}, "S2": {"Vzz_1e21_V_per_m2": -4.96, "asymmetry": 0.42, "isotope": "33S", "quadrupole_coupling_size_MHz": 8.33, "highest_NQR_line_MHz": 4.29}}}, "ground_state": {"method": "r²SCAN+rVV10", "program": "dft", "energy_above_hull_meV_per_atom": 32, "magnetic_order": "none"}, "notes_on_the_results": {"notes": ["In 10²¹ V/m², Vzz comes out as +4.29 (asymmetry 0.13) at Ce. That isn't given as a value, since the f shell may be partly filled, and this calculation can't be relied on for which of its orbitals are filled.", "At Pb, S1 and S2, a coarser mesh of k-points may change the gradient by up to a quarter, or by 0.04 × 10²¹ V/m² where it is small.", "The remaining notes are on the crystal's structure and ground state.", "The ground state's Fermi level lies about 0.2 eV below a gap of about 0.7 eV, with 1 hole between them for every 12 atoms."]}, "run_times": {"this_property": ["r²SCAN+rVV10 single point with electric field gradients, 2 runs (12 atoms): 29 s (256 k-points) and 74 s (525 k-points) on 16 vCPUs (Intel Xeon)."]}}